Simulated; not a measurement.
{"material": "amorphous Si₈₈Zr₁₂ oxynitride with 83% N", "family": "silicate glasses and oxynitrides", "design": {"base": "Si", "second": "Zr", "second_percent": 12, "third": null, "third_percent": 0, "fourth": null, "fourth_percent": 0, "nitrogen": 83}, "nominal_atomic_percent": {"N": 48.61, "O": 9.96, "Si": 36.46, "Zr": 4.97}, "method": "One cell of this glass, which learned potentials quenched from the melt and DFT then relaxed. One cell's values scatter about the glass's. Springs kept the hot anions from pairing. So fast a quench leaves more disorder than a real glass has, and the composition may really crystallise or unmix. VASP then calculated the cells in r²SCAN+rVV10 at one k-point, without spin. A cell counts as relaxed if no force is over 0.15 eV/Å. A learned potential proposes how the ions follow a strain or a field, and directions in which it slides are pinned. That can leave one cell's modulus a fifth too high. The moduli are Voigt's averages, an upper bound. Neighbours are counted within 1.32 times the cation's usual distance to its three nearest anions, and their means are over the cations. The mean bond length averages each kind of bond's median. The formation energy is from the elements' crystals and molecules, whose runs had their own cutoff and k-meshes, with no correction. The electrons' responses are plain r²SCAN's. The spectrum is of independent electrons on a finer mesh, with the empty bands raised by HSE06's shift. Tauc's line is fitted where α is 30,000 to 200,000 per cm, and no gap is given where it ends well below the cells' lowest transitions. The index is at 633 nm, from ε∞ in a finite field, with that spectrum's dispersion.", "check_against_measurements": {"summary": "Against measurements on dense films and bulk glasses of oxides and oxynitrides, this method's mean error, and its root-mean-square error in a change, were: density 1% low and 5% (45 cases); Young's modulus 18% low and 21% (29 cases); index 1% high and 3% (34 cases); dielectric constant κ 3% low and 37% (76 cases); Tauc gap 13% low and 23% (31 cases, and 1 with no value). Over amorphous materials of all sorts, they were 1% high and 2% for 50 bond lengths, and 1% high and 13% for 53 coordination numbers. No formation energy or thermal conductivity was compared.", "properties": {"density": {"bar": "met", "least_change_taken_as_resolved": "12%"}, "Young's modulus": {"bar": "missed, with an error in a change of 21% (23% among films), against a bar of 11% and 64% for predicting no change", "least_change_taken_as_resolved": "26%"}, "refractive index": {"bar": "missed, with an error in a change of 4.1% among films, against a bar of 3.5% and 19% for predicting no change", "least_change_taken_as_resolved": "7%"}, "dielectric constant κ": {"bar": "missed, with an error in a change of 37% (45% among films), against a bar of 15% and 90% for predicting no change", "least_change_taken_as_resolved": "45%"}, "Tauc gap": {"bar": "missed, with an error in a change of 23%, against a bar of 9% and 39% for predicting no change", "least_change_taken_as_resolved": "26%"}, "mean bond length": {"bar": "missed, with an error in a change of 2.7% among films, against a bar of 2% and 22% for predicting no change", "least_change_taken_as_resolved": "4%"}, "mean coordination number": {"bar": "missed, with an error in a change of 13% (15% among films), against a bar of 10% and 69% for predicting no change", "least_change_taken_as_resolved": "17%"}}}, "atoms_in_the_cell": {"N": 48, "O": 10, "Si": 36, "Zr": 5}, "density_g_per_cm3": 3.219, "youngs_modulus_gpa": 185.954, "mean_coordination": 4.146, "mean_bond_length_angstrom": 1.795, "formation_energy_ev_per_atom": -1.425, "static_dielectric_constant": 10.597, "refractive_index": 2.045, "tauc_gap_ev": 3.438, "bulk_modulus_gpa": 140.987, "shear_modulus_gpa": 72.628, "electronic_dielectric_constant": 4.025, "hse06_gap_between_levels_at_gamma_ev": 3.15, "failures": [], "structure_from_the_learned_potential": {"cubic_cell_side_angstrom": 10.593, "positions_angstrom": {"N": [[2.977, 8.711, 6.475], [7.131, 3.533, 0.081], [7.117, 10.422, 4.614], [3.256, 0.744, 2.154], [8.468, 1.329, 0.117], [1.595, 9.797, 3.824], [10.235, 0.096, 8.961], [0.753, 10.533, 6.332], [4.546, 3.358, 1.348], [4.194, 6.118, 1.925], [7.299, 7.078, 6.06], [4.246, 9.001, 3.894], [8.445, 5.592, 4.171], [0.355, 4.559, 3.896], [2.141, 7.057, 4.272], [1.301, 7.101, 8.335], [9.024, 7.844, 10.452], [2.198, 4.046, 8.421], [2.145, 4.437, 0.567], [8.371, 3.117, 8.268], [9.683, 4.908, 1.155], [0.996, 2.648, 2.003], [2.115, 9.579, 8.697], [6.26, 1.588, 8.838], [1.399, 5.034, 6.295], [6.812, 7.353, 8.804], [4.043, 7.16, 8.7], [2.974, 4.089, 3.438], [0.086, 2.381, 7.418], [10.531, 2.811, 10.134], [1.345, 1.978, 4.652], [0.45, 0.264, 0.992], [6.515, 9.73, 7.379], [5.711, 5.112, 7.447], [0.078, 8.25, 2.314], [6.953, 9.821, 10.148], [8.745, 0.773, 6.64], [8.418, 9.865, 1.924], [7.024, 5.491, 1.888], [5.81, 4.773, 4.586], [10.374, 7.244, 4.982], [2.526, 1.675, 10.264], [6.645, 1.999, 6.138], [9.815, 10.563, 3.795], [8.108, 3.447, 2.96], [3.078, 1.129, 7.51], [6.23, 1.015, 1.836], [5.003, 2.27, 3.722]], "O": [[4.483, 10.353, 9.457], [4.579, 6.832, 5.586], [5.535, 5.527, 10.278], [3.929, 3.378, 5.895], [6.46, 7.706, 0.921], [8.239, 8.096, 3.73], [10.329, 5.011, 8.491], [8.994, 8.447, 7.576], [8.898, 3.259, 5.425], [4.439, 3.435, 9.429]], "Si": [[6.009, 10.502, 8.91], [8.294, 2.418, 6.686], [7.338, 8.182, 10.195], [10.054, 3.427, 8.599], [3.527, 7.926, 5.006], [10.187, 9.937, 2.152], [1.448, 3.243, 3.538], [1.842, 1.305, 1.249], [7.385, 8.167, 7.421], [8.118, 4.205, 1.312], [0.997, 5.912, 4.953], [9.331, 4.146, 4.132], [5.877, 5.963, 5.944], [5.407, 6.327, 8.698], [7.158, 0.261, 6.257], [2.732, 3.412, 9.856], [8.654, 7.06, 4.961], [3.045, 0.44, 9.122], [10.251, 0.722, 7.402], [0.469, 3.853, 0.838], [7.064, 4.904, 3.479], [8.281, 9.746, 3.654], [4.732, 1.773, 2.101], [3.386, 4.677, 1.838], [5.477, 3.861, 0.041], [10.112, 1.086, 10.322], [7.411, 0.207, 0.894], [7.596, 2.297, 9.572], [5.631, 6.35, 1.235], [2.3, 10.174, 7.002], [0.666, 0.408, 4.666], [4.381, 3.704, 4.364], [1.258, 5.438, 7.941], [2.78, 7.985, 8.115], [3.185, 10.028, 3.278], [0.878, 8.145, 3.856]], "Zr": [[5.251, 3.015, 7.427], [9.121, 7.03, 1.679], [1.913, 2.875, 6.63], [10.436, 8.524, 8.945], [6.923, 1.76, 3.812]]}}, "structure_relaxed_by_dft": {"cubic_cell_side_angstrom": 10.585, "positions_angstrom": {"N": [[3.001, 8.721, 6.467], [7.128, 3.53, 0.081], [7.085, 10.389, 4.613], [3.244, 0.749, 2.147], [8.452, 1.323, 0.112], [1.59, 9.797, 3.816], [10.227, 0.086, 8.954], [0.746, 10.499, 6.328], [4.538, 3.361, 1.348], [4.203, 6.125, 1.927], [7.27, 7.071, 6.051], [4.247, 8.994, 3.874], [8.433, 5.569, 4.206], [0.36, 4.556, 3.889], [2.14, 7.06, 4.269], [1.311, 7.11, 8.311], [9.049, 7.861, 10.432], [2.214, 4.056, 8.405], [2.143, 4.447, 0.562], [8.368, 3.117, 8.255], [9.674, 4.913, 1.153], [0.986, 2.65, 1.996], [2.129, 9.583, 8.683], [6.25, 1.589, 8.824], [1.408, 5.032, 6.286], [6.825, 7.336, 8.798], [4.048, 7.167, 8.723], [2.977, 4.082, 3.431], [0.106, 2.365, 7.43], [10.518, 2.812, 10.126], [1.351, 1.975, 4.649], [0.446, 0.269, 0.99], [6.496, 9.721, 7.378], [5.69, 5.105, 7.453], [0.062, 8.249, 2.32], [6.938, 9.807, 10.144], [8.734, 0.772, 6.634], [8.405, 9.864, 1.929], [7.011, 5.462, 1.91], [5.793, 4.762, 4.593], [10.361, 7.237, 4.981], [2.526, 1.684, 10.253], [6.636, 2.001, 6.118], [9.797, 10.555, 3.803], [8.113, 3.435, 2.97], [3.093, 1.141, 7.502], [6.217, 1.018, 1.831], [4.994, 2.252, 3.726]], "O": [[4.48, 10.355, 9.471], [4.553, 6.811, 5.582], [5.547, 5.53, 10.282], [3.925, 3.357, 5.89], [6.54, 7.673, 0.941], [8.217, 8.073, 3.72], [10.331, 5.012, 8.474], [8.978, 8.448, 7.542], [8.933, 3.261, 5.447], [4.439, 3.441, 9.421]], "Si": [[6.001, 10.493, 8.905], [8.28, 2.418, 6.678], [7.361, 8.179, 10.176], [10.047, 3.426, 8.587], [3.525, 7.927, 4.996], [10.18, 9.936, 2.153], [1.449, 3.241, 3.526], [1.834, 1.31, 1.242], [7.365, 8.16, 7.406], [8.118, 4.194, 1.315], [0.999, 5.908, 4.944], [9.331, 4.135, 4.14], [5.854, 5.954, 5.943], [5.411, 6.328, 8.699], [7.146, 0.258, 6.252], [2.727, 3.416, 9.846], [8.638, 7.049, 4.966], [3.05, 0.448, 9.116], [10.24, 0.715, 7.396], [0.463, 3.857, 0.83], [7.061, 4.883, 3.5], [8.264, 9.728, 3.66], [4.716, 1.779, 2.099], [3.384, 4.688, 1.833], [5.477, 3.855, 0.046], [10.095, 1.083, 10.309], [7.398, 0.205, 0.891], [7.589, 2.299, 9.556], [5.646, 6.347, 1.247], [2.305, 10.179, 6.994], [0.659, 0.408, 4.669], [4.376, 3.691, 4.36], [1.27, 5.445, 7.928], [2.796, 7.99, 8.109], [3.182, 10.032, 3.274], [0.871, 8.141, 3.853]], "Zr": [[5.227, 3.011, 7.424], [9.088, 7.043, 1.677], [1.906, 2.883, 6.617], [10.426, 8.522, 8.912], [6.915, 1.729, 3.797]]}}, "run_times": ["melt and quench on the learned potential PET-MAD-S 1.6 (with VASP's single points, to correct its pressure), 6 runs (99 to 101 atoms): 5,322 to 7,425 s each on 4 vCPUs (AMD EPYC).", "r²SCAN+rVV10 relaxation in VASP, 6 runs (99 to 101 atoms): 216 to 394 s each on 16 vCPUs (AMD EPYC, Intel Xeon).", "r²SCAN response to a field in VASP, 4 runs (99 atoms): 859 to 1,287 s each on 16 vCPUs (AMD EPYC, Intel Xeon).", "r²SCAN+rVV10 force constants in VASP, 4 runs (99 atoms): 290 to 582 s each on 16 vCPUs (AMD EPYC, Intel Xeon).", "r²SCAN+rVV10 elastic constants in VASP, 6 runs (99 to 101 atoms): 507 to 1,079 s each on 16 vCPUs (AMD EPYC, Intel Xeon).", "HSE06 levels in VASP, 4 runs (99 atoms): 102 to 142 s each on 16 vCPUs (AMD EPYC).", "r²SCAN optical spectrum in VASP, 4 runs (99 atoms): 390 to 668 s each on 16 vCPUs (AMD EPYC, Intel Xeon)."]}